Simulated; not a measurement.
{"formula": "BaAgSb", "space_group": "P6_3/mmc", "property": "point defect", "of": {"defect": "Sr on Ag's site"}, "method": {"name": "HSE06 supercell at one k-point, with the atoms held where r²SCAN+rVV10 left them after a search in PBEsol, and corrected for its size", "program": "VASP 6.6.1, with our DFT code for the band gap and the permittivities, and pydefect 0.10.1 for the correction", "known_error": "Twenty donors' levels were 0.13 eV from measured ones on average, but the eight deeper than 0.1 eV were 0.3 off and the worst 1.2."}, "notes": ["Charges from +1 to −3 were calculated, in a supercell of 48 atoms whose images lie 9.7 Å apart. There, at one mean-value k-point, away from Γ, VASP relaxed 22 defect structures with PBEsol, and then, with r²SCAN+rVV10, the best at each charge that the defect held. A relaxation stops, often at its first step in the second functional, once it is predicted to gain under 4 meV more in the first or 8 meV in the second, and that gain is counted. One that runs out of steps may have up to 50 meV left. The size correction (after Kumagai and Oba) uses a static permittivity of 19 to 20 by axis.", "Only the nearest neighbours are listed, so longer bonds may be left out.", "A shallow level's depth isn't the hybrid's own, since the model takes its mass and permittivity from the study in r²SCAN.", "The remaining notes are on the crystal's structure and ground state.", "With spin–orbit coupling a gap in r²SCAN+rVV10 is usually too narrow, so it needn't be nearer the real one than the gap without."], "caution": "The crystal's structure or ground state is in some doubt; see the notes after the results.", "values": {"host_band_gap_eV": 0.51, "stable_charges": [1, 0], "transition_levels": [{"charges": "+1/0", "above_valence_band_eV": 0.51, "below_conduction_band_eV": 0.0, "kind": "shallow donor"}]}, "structure": {"cell": {"a": 4.843, "c": 9.202}, "sites": [["Ba", "2a", 0, 0, 0], ["Ag", "2c", "1/3", "2/3", 0.25], ["Sb", "2d", "1/3", "2/3", 0.75]], "relaxed_in": "r²SCAN+rVV10", "starting_structure": "a calculated one from the Materials Project"}, "ground_state": {"method": "r²SCAN+rVV10", "program": "our DFT code", "energy_above_hull_meV_per_atom": 0, "magnetic_order": "none"}, "notes_on_the_results": {"notes": ["VASP then ran HSE06 on four of the defect's structures and on the perfect cell, with the atoms held. Those are the states that were stable in r²SCAN or might become so, and the hybrid hasn't tested any other charge. The valence-band top is the perfect cell's highest level, moved by r²SCAN's step from its k-point to the true top, and the gap of 0.5 eV is HSE06's by our DFT code. These values leave out spin–orbit coupling, which narrows the ground state's gap by 0.16 eV.", "As the Fermi level rises through the gap, the defect's charge goes from +1 to 0. (+1/0) is shallow: no deeper state of its electron was found, and a hydrogen-like model with a calculated band mass of 0.28 free-electron masses binds it by under 0.01 eV. No negative state was found to be stable in the gap (though the crossing (+1/−1) lies only 0.22 eV inside the conduction band).", "Counting from the valence-band top, the study from r²SCAN+rVV10's energies, in the same gap, has (+1/0) at 0.45 eV.", "At a charge of +1, it has 4 Sb at 3.03 to 3.44 Å and 3 Ba at 3.42 to 3.47 Å, where Ag had 3 Sb at 2.80 Å and 2 Ba at 3.62 Å, and lies 0.9 Å off the site.", "The remaining notes are on the crystal's structure and ground state.", "In r²SCAN+rVV10, a gap as narrow as this crystal's is often half the real one, or less."]}, "run_times": {"this_property": ["Our DFT code, r²SCAN single point, 2 runs (6 atoms): 6 s (75 k-points) and 8 s (256 k-points) on 4 vCPUs (AMD EPYC).", "Our DFT code, r²SCAN single point with band energies, 4 runs (6 atoms): from 5 s (144 k-points, bands at 4 k-points) to 11 s (196 k-points, bands at 84 k-points) on 4 vCPUs (AMD EPYC), summing to 30 s.", "Our DFT code, HSE06 single point (6 atoms, 108 k-points): 20 s on 16 vCPUs (AMD EPYC).", "Our DFT code, r²SCAN DFPT Γ-point phonons, permittivity and Born charges with their ground state (6 atoms, 196 k-points, 726-point k-mesh for the density and further k-points of its own for the field's response): 65 s on 16 vCPUs (AMD EPYC).", "pydefect, finite-size charge corrections, 34 runs: 2 to 3 s each on 4 vCPUs, summing to 78 s.", "Its runs, timed or not, include those on the perfect crystal, and the semilocal search for the defect's structures."]}}